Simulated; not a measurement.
{"formula": "PuNi4Au", "space_group": "F-43m", "property": "orbital make-up of the electronic states", "method": {"name": "r²SCAN, with Löwdin's projections of the states", "program": "our DFT code", "known_error": "In our tests on 61 crystals, our DFT code and VASP agreed within 0.05 eV on a centre and 1 point on a share nine times in ten, but another choice of orbitals often changes a share by 10 to 60% of itself, and typically moves a centre by 0.1 eV, or by 0.3 for an early metal's d and 0.7 for a metal's p."}, "notes": ["Our DFT code projects the states on free atoms' orbitals, made orthogonal by Löwdin's method, and our own script averages over energy, so counts and shares are approximate.", "A shell's centre is the mean energy of the middle 80% of its filled states, over all its element's atoms, and its marks are the means around their 10% and 90% points. Its count includes its share of the bonds, so a formally empty shell has one too.", "Energies are from the Fermi level, and states are counted down to −12 eV, or −17 for Pu 6d. A shell may have gaps between its marks, so its centre is a mean and needn't be a level. Weight in a distant band can pull a mark far out, and the centre too.", "In reality the 5f states of Pu are much changed by spin–orbit coupling and by correlation, which are left out, so their figures are only a rough guide.", "Densities of states are of both spins, and are converged to about 5%, except beside narrow peaks and in dips. Those at the Fermi level are averaged over about 0.1 eV, so beside a steep edge they take in its tail.", "The rest of the states lies in shells that aren't named, such as most elements' outer s, or in no orbital, as between the atoms. Most metals' empty p shells aren't projected on, so their neighbours' counts and shares take in part of that weight.", "The d shell of Pu is wide enough to take in part of the neighbours' states, so its weight in the filled states and at the Fermi level can be too high.", "These states are calculated without spin–orbit coupling, which would split Au 5d.", "The remaining notes are on the crystal's structure and ground state.", "A partly filled 5f shell has several states in r²SCAN, and a calculation can end in one that is up to 0.1 eV per atom above the lowest, with another gap and another ranking of the magnetic orders. In our tests, r²SCAN's volumes for metals with moments on plutonium ran from 6% too small to 10% too large.", "The ground state's moments on plutonium are the spins alone, without the orbital moments that spin–orbit coupling brings. The real moments on plutonium, and their order, may be quite different, and in many such metals they vanish.", "DFT can miss strong correlation in the 5f bands of plutonium, so the real states at the Fermi level may be quite different.", "r²SCAN can give a metal moments that are too large, or that the real one lacks, and can choose the wrong order."], "caution": "The crystal's structure or ground state is in some doubt; see the notes after the results.", "structure": {"cell": {"a": 6.948}, "sites": [["Pu", "4a", 0, 0, 0], ["Ni", "16e", 0.6243, 0.6243, 0.6243], ["Au", "4c", 0.25, 0.25, 0.25]], "relaxed_in": "r²SCAN", "starting_structure": "a calculated one from the Alexandria database"}, "values": {"filled_shells": {"Pu 6d": {"electrons_per_atom": 3.3, "centre_eV": -3.25, "lower_mark_eV": -5.9, "upper_mark_eV": -0.8}, "Pu 5f": {"electrons_per_atom": 5.2, "centre_eV": -1.44, "lower_mark_eV": -2.7, "upper_mark_eV": -0.4}, "Ni 3d": {"electrons_per_atom": 8.8, "centre_eV": -1.76, "lower_mark_eV": -3.4, "upper_mark_eV": -0.5}, "Au 5d": {"electrons_per_atom": 9.5, "centre_eV": -4.85, "lower_mark_eV": -5.7, "upper_mark_eV": -2.3}}, "states_at_the_fermi_level_per_eV_per_atom": 0.54, "mean_states_per_eV_per_atom_in_ranges_from_the_fermi_level": {"−1.5 to 0 eV": 2.34, "−0.3 to 0 eV": 0.97, "0 to 0.3 eV": 0.57, "0 to 1.5 eV": 0.74}, "shares_at_the_fermi_level_percent": {"Ni 3d": 63, "Pu 5f": 21, "Pu 6d": 5, "Au 5d": 1, "the rest": 10}, "states_at_the_fermi_level_per_eV_per_atom_of_its_element": {"Pu 6d": 0.16, "Pu 5f": 0.69, "Ni 3d": 0.51, "Au 5d": 0.046}}, "ground_state": {"method": "r²SCAN", "program": "our DFT code", "energy_above_hull_meV_per_atom": 8, "magnetic_order": "ferrimagnetic"}, "notes_on_the_results": {"notes": ["Within 1.5 eV of the Fermi level the density of states, per eV and atom and averaged over about 0.1 eV, is highest (3.72) at −1.10 eV. It stays above half of that from −2.53 to −0.68 eV, which reaches beyond those 1.5 eV. Within 1.5 eV of the Fermi level it is lowest (0.39) at the upper end of that range.", "The remaining notes are on the crystal's structure and ground state.", "Spin–orbit coupling takes the ground state's density of states at the Fermi level from 0.54 to 0.71 per eV per atom. So large a change may come from a sharp peak, and is then unreliable."]}, "run_times": {"this_property": ["Our DFT code, r²SCAN single point with density of states (24 atoms, 6×6×6 k-mesh, 11×11×11 k-mesh for the density of states, spin-polarised): 12 min on 16 vCPUs (Intel Xeon)."]}}